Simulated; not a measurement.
{"formula": "SrCa2AsN", "space_group": "P4/mmm", "property": "refractive index and optical absorption", "method": {"name": "r²SCAN by independent particles, moved to HSE06's gap, without excitons, local fields, phonons or spin–orbit coupling", "program": "dft", "known_error": "In our tests on 54 crystals with direct gaps over 1.2 eV, it missed the refractive index measured below the gap by 3% on average, while Abbe numbers were about a quarter too high, and absorption near the edge was often only half the measured."}, "notes": ["The onsets share the error of HSE06's gap. In our tests on 150 semiconductors to which it gave 1 to 4 eV, HSE06 missed the measured gap by 0.3 eV on average, and was up to about 1 eV too narrow in ionic ones."], "caution": "Some of these results are doubtful; see the notes after them.", "structure": {"cell": {"a": 4.767, "c": 5.061}, "sites": [["Sr", "1a", 0, 0, 0], ["Ca", "2e", 0, 0.5, 0.5], ["As", "1c", 0.5, 0.5, 0], ["N", "1b", 0, 0, 0.5]], "relaxed_in": "r²SCAN", "starting_structure": "a calculated one from the Alexandria database"}, "values": {"refractive_index_at_long_wavelengths": 2.73, "electronic_permittivity": 7.44, "refractive_index_at_589_nm": 3.07, "refractive_index_at_589_nm_by_polarisation": {"across c": 3.05, "along c": 3.11}, "birefringence_at_long_wavelengths": 0.158, "birefringence_at_589_nm": 0.063, "abbe_number": null, "onset_of_direct_absorption_at_1_per_μm_eV": 1.12, "onset_above_band_gap_eV": 0.07, "onset_of_direct_absorption_at_10_per_μm_eV": 2.48, "direct_absorption_at_589_nm_per_μm": 4.2, "efficiency_of_an_ideal_solar_cell_0.5_μm_thick_by_direct_absorption_percent": 28.2}, "ground_state": {"method": "r²SCAN", "program": "dft", "energy_above_hull_meV_per_atom": 32, "magnetic_order": "none"}, "notes_on_the_results": {"notes": ["Every transition is moved up by 0.39 eV, which makes the least direct gap 1.05 eV, as in HSE06. That is also its band gap.", "The transition across r²SCAN's least direct gap, at Γ, is allowed: its Kane energy 2|p|²/m is 1.20 eV, as a mean over polarisations (0.00 across c and 3.6 along c).", "Some polarisation reaches 1 per μm at 1.07 eV, and at 1.48 eV all of them do, a spread of 0.42 eV. By axis, it is first reached at 1.48 eV across c and 1.07 eV along c.", "Up to 8 eV, the mean ε₂, smoothed, has peaks of 14 at 4.8 eV and 3.9 at 6.9 eV.", "Light of 589 nm lies above the direct gap, so the index there is the real part of a complex one, which we haven't tested and which can change fast with the wavelength. The mean index rises by 0.4242 from 656 to 486 nm, for an Abbe number of 4.9, which doesn't count, since the crystal absorbs at or near those wavelengths.", "Sunlight (AM1.5G) offers 45.5 mA/cm² above the band gap of 1.05 eV, of which a film 500 nm thick on a mirror, with no reflection at its front, absorbs 40.3. With only the radiative loss of a perfect absorber with that gap, a film's efficiency would be 28.2%.", "The remaining notes are on the crystal's structure and ground state.", "At its size, the gap in r²SCAN is typically 20 to 40% too narrow, by our tests, and can be under half the real one."]}, "run_times": {"this_property": ["HSE06 single point (5 atoms, 128 k-points): 7 s on 16 vCPUs (AMD EPYC).", "r²SCAN single point with independent-particle optics, 2 runs (5 atoms, 288 k-points): 11 s (1 k-point for the optics, 24 empty bands) and 1.8 min (38 empty bands) on 4 vCPUs (AMD EPYC).", "Together these used 9.7 vCPU-minutes."]}}